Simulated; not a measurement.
{"material": "Pm-3m YPt₃(100) on P6₃/mmc MnAs(10-10)", "family": "joints between two conductors", "design": {"substrate": "MnAs", "film": "YPt3", "fit": 1}, "method": "One abrupt interface between two stoichiometric slabs in vacuum, at 0 K, with the film strained to the substrate. Indices are on the axes of each space group's standard setting. Each crystal was relaxed beforehand in r²SCAN+rVV10 in VASP. The learned potential PET-MAD ranked its faces and endings, and with D3 chose the arrangement, and but for magnetic metals and some other magnets set the film's thinning and inner displacements and each slab's far face, which DFT holds as they are. r²SCAN+rVV10 in our DFT code (PAW, 480 eV, dipole correction) relaxed up to 6 Å on each side of the interface, and the same atoms of each slab alone, for up to three pairs of endings. The values are those of the pair with the highest work of separation less the cost of its two cuts, which is the potential's less what the bare slabs gain in DFT.", "check_against_measurements": {"summary": "The works were compared with published values for 30 pairs. The 6 pairs of solid elements, whose values rest on estimated surface energies, were 0.27 J/m² off (root mean square), but the 24 of a metal on a carbide, nitride or boride, mostly measured as liquid drops and then raised by 28% (the median by which the solid metals' calculated surface energies exceed their liquids' measured surface tensions), were 1.3 J/m² too high on average, and their differences hardly beat predicting none (1.15 against 1.26 J/m²). The work functions of 41 faces, nearly all of elements, were 0.31 eV off, and 0.11 eV too low on average. Works between other compounds, and the distance, are unchecked. About a fifth of the library was added after this comparison: most of its magnets, ordered alloys and semimetals, every crystal of over 24 atoms, and those with Pr, Nd or a noble gas.", "properties": {"work of separation": {"bar": "missed, with an error in a change of 1.18 J/m², against a bar of 0.45 and 1.44 for predicting no change", "least_change_taken_as_resolved": "1.45 J/m²"}, "contact potential": {"bar": "missed, with an error in a change of 0.41 eV, against a bar of 0.30 and 0.82 for predicting no change", "least_change_taken_as_resolved": "0.45 eV"}}}, "warnings": ["r²SCAN often makes a magnetic metal's moments too large, as it may MnAs's.", "Nothing tests how far the two crystals would react in time, or whether this interface could be grown. Other faces, endings or oxygen contents can give very different values."], "substrate": {"formula": "MnAs", "space_group": "P6_3/mmc", "lattice_lengths_A": [3.736, 3.736, 5.686], "face": "(10-10)", "cells_in_the_ending": 1, "outer_planes_before_relaxing": "As, Mn₂ at 1.1 Å, As at 2.2 Å", "on_the_relaxed_bare_face": "each element's outermost atom lies at a depth of 0.0 Å for As and 1.1 Å for Mn", "bare_work_function_eV": 4.9}, "film": {"formula": "YPt3", "space_group": "Pm-3m", "lattice_lengths_A": [4.088, 4.088, 4.088], "face": "(100)", "cells_in_the_ending": 1, "outer_planes_before_relaxing": "Pt₂, YPt at 2.0 Å", "on_the_relaxed_bare_face": "each element's outermost atom lies at a depth of 0.0 Å for Pt and 2.0 Å for Y", "note": "The lattice lengths are the unstrained crystal's, and the bare levels the strained film's.", "bare_work_function_eV": 5.35}, "fit": "4 cells of YPt₃(100) on 3 of MnAs(10-10), with [011] along [0001], in 63.7 Å² and 96 atoms; the film is strained by −1.7% and −3.1% in the plane and +2.5% along its normal", "values": {"work_of_separation_J_per_m2": 2.89, "shortest_distance_across_A": 2.4, "contact_potential_eV": 0.44}, "standard_errors": {}, "definitions": {"work_of_separation_J_per_m2": "The energy to part the interface into two relaxed slabs, with the film still strained.", "shortest_distance_across_A": "The shortest distance between an atom of the substrate and one of the film.", "contact_potential_eV": "The film's work function less the substrate's, on the bare faces that join."}, "search": ["the learned potential PET-MAD, with D3's dispersion, relaxed 32 placings of 2 pairs of endings, and has a work of separation of 3.51 J/m² for this one", "MnAs ends, before relaxing and in one cell of its face, in As, Mn₂ at 1.1 Å, As at 2.2 Å", "YPt₃ ends, before relaxing and in one cell of its face, in Pt₂, YPt at 2.0 Å", "the potential has no spin, and was given V in place of Mn", "in the search, magnetic MnAs kept its bulk's structure throughout"], "other_endings": ["in the same DFT with YPt₃ ending in YPt, Pt₂ at 2.0 Å, which ranks 0.68 J/m² behind: contact potential −0.88 eV and work of separation 2.21 J/m², with a bare work function of 4.02 eV for YPt₃ and Pt–As nearest across (its joined cell's furthest atom, of As, moved 0.54 Å)"], "bonding": "shortest distance across 2.40 Å (Pt–As, the film's atom first); contacts within 1.17 times their covalent radii and 0.7 Å of both atoms' shortest: Pt–As 12.6 per nm² at 2.40–2.50 Å, Pt–Mn 12.6 per nm² at 2.68–2.97 Å", "magnetism": ["bulk MnAs is ferromagnetic, with 3.8 µB on Mn and 3.6 µB for each formula unit, which came lowest from 6 collinear starts in VASP's r²SCAN before it was relaxed, by 61 meV for each magnetic atom; longer and non-collinear orders weren't tried, and the real crystal's may differ", "in our DFT code's spheres, which differ from VASP's, its magnetic atoms nearest the interface have 3.6 to 3.7 µB on Mn, against 3.8 µB on Mn at the bare face; inside the slab they have 3.7 µB on Mn", "with spins started as in the bulk, the joined cell has 88.0 µB, and its parts 88.9"], "moments_of_the_structures_atoms_bohr_magnetons": [-0.25, 3.87, 3.87, -0.17, -0.18, 3.68, 3.68, -0.17, -0.17, 3.68, 3.68, -0.17, -0.17, 3.6, 3.6, -0.13, -0.24, 3.87, 3.87, -0.17, -0.18, 3.68, 3.68, -0.17, -0.17, 3.67, 3.67, -0.17, -0.17, 3.71, 3.71, -0.04, -0.24, 3.87, 3.87, -0.17, -0.18, 3.68, 3.68, -0.17, -0.17, 3.68, 3.68, -0.18, -0.16, 3.7, 3.7, -0.13, 0.0, -0.0, -0.0, -0.01, -0.0, -0.02, -0.0, -0.02, 0.0, 0.0, -0.03, 0.05, 0.0, -0.0, -0.01, -0.0, -0.0, -0.02, -0.02, -0.0, 0.0, 0.01, 0.06, -0.03, 0.0, -0.0, -0.01, -0.01, -0.0, -0.01, -0.02, -0.02, 0.0, -0.05, 0.05, 0.06, -0.0, -0.0, -0.0, -0.0, -0.0, 0.0, -0.0, -0.0, -0.02, -0.02, -0.03, -0.03], "structure": {"cell_A": [[0.0, 5.686, 0.0], [-11.208, 0.0, 0.0], [0.0, 0.0, 38.4]], "symbols": "As Mn Mn As As Mn Mn As As Mn Mn As As Mn Mn As As Mn Mn As As Mn Mn As As Mn Mn As As Mn Mn As As Mn Mn As As Mn Mn As As Mn Mn As As Mn Mn As Y Pt Pt Pt Y Pt Pt Pt Y Pt Pt Pt Y Pt Pt Pt Y Pt Pt Pt Y Pt Pt Pt Y Pt Pt Pt Y Pt Pt Pt Y Pt Pt Pt Y Pt Pt Pt Y Pt Pt Pt Y Pt Pt Pt", "substrate_atoms": 48, "positions_from_the_learned_potential_A": [[-7.47, 1.42, 7.1], [-5.6, 0.0, 8.18], [-5.6, 2.84, 8.18], [-3.74, 4.26, 9.26], [-5.6, 1.42, 10.34], [-7.47, 0.0, 11.41], [-7.47, 2.84, 11.41], [-5.6, 4.26, 12.49], [-7.47, 1.42, 13.57], [-5.6, 0.0, 14.65], [-5.6, 2.84, 14.65], [-3.74, 4.26, 15.73], [-5.6, 1.42, 16.81], [-7.47, 0.0, 17.88], [-7.47, 2.84, 17.88], [-5.6, 4.26, 18.96], [-3.74, 1.42, 7.1], [-1.87, 0.0, 8.18], [-1.87, 2.84, 8.18], [-0.0, 4.26, 9.26], [-1.87, 1.42, 10.34], [-3.74, 0.0, 11.41], [-3.74, 2.84, 11.41], [-1.87, 4.26, 12.49], [-3.74, 1.42, 13.57], [-1.87, 0.0, 14.65], [-1.87, 2.84, 14.65], [-0.0, 4.26, 15.73], [-1.87, 1.42, 16.81], [-3.74, 0.0, 17.88], [-3.74, 2.84, 17.88], [-1.87, 4.26, 18.96], [-11.21, 1.42, 7.1], [-9.34, 0.0, 8.18], [-9.34, 2.84, 8.18], [-7.47, 4.26, 9.26], [-9.34, 1.42, 10.34], [-11.21, 0.0, 11.41], [-11.21, 2.84, 11.41], [-9.34, 4.26, 12.49], [-11.21, 1.42, 13.57], [-9.34, 0.0, 14.65], [-9.34, 2.84, 14.65], [-7.47, 4.26, 15.73], [-9.34, 1.42, 16.81], [0.0, 0.0, 17.88], [0.0, 2.84, 17.88], [-9.34, 4.26, 18.96], [-10.25, 4.26, 31.3], [-10.25, 1.42, 30.95], [-8.85, 5.68, 29.0], [-0.44, 5.68, 29.0], [-10.25, 4.26, 26.89], [-10.25, 1.42, 26.86], [-8.87, 5.67, 24.81], [-0.45, 5.68, 24.78], [-10.25, 4.26, 22.68], [-10.27, 1.42, 22.7], [-8.83, 0.14, 20.62], [-0.43, 0.05, 20.46], [-4.65, 4.26, 31.3], [-4.65, 1.42, 30.95], [-3.25, 5.68, 29.0], [-6.05, 5.68, 29.0], [-4.65, 4.26, 26.89], [-4.65, 1.42, 26.86], [-3.24, 5.68, 24.78], [-6.03, 5.67, 24.82], [-4.64, 4.26, 22.68], [-4.64, 1.42, 22.71], [-3.27, 0.05, 20.47], [-6.06, 0.13, 20.63], [-1.85, 1.42, 31.3], [-1.85, 4.26, 30.95], [-0.45, 2.84, 29.0], [-3.25, 2.84, 29.0], [-1.84, 1.42, 26.89], [-1.84, 4.26, 26.86], [-0.45, 2.84, 24.78], [-3.24, 2.84, 24.78], [-1.85, 1.42, 22.66], [-1.84, 4.26, 22.7], [-0.43, 2.79, 20.46], [-3.27, 2.79, 20.47], [-7.45, 1.42, 31.3], [-7.45, 4.26, 30.95], [-6.05, 2.84, 29.0], [-8.85, 2.84, 29.0], [-7.45, 1.42, 26.89], [-7.45, 4.26, 26.86], [-6.03, 2.86, 24.81], [-8.87, 2.86, 24.82], [-7.45, 1.43, 22.87], [-7.44, 4.27, 22.71], [-6.06, 2.7, 20.63], [-8.83, 2.7, 20.62]], "relaxed_positions_A": [[-7.47, 1.42, 7.1], [-5.6, 0.0, 8.18], [-5.6, 2.84, 8.18], [-3.74, 4.26, 9.26], [-5.6, 1.42, 10.34], [-7.47, 0.0, 11.41], [-7.47, 2.84, 11.41], [-5.6, 4.26, 12.49], [-7.47, 1.42, 13.57], [-5.61, 0.0, 14.65], [-5.61, 2.84, 14.65], [-3.73, 4.26, 15.7], [-5.61, 1.42, 16.81], [-7.48, 0.02, 17.9], [-7.48, 2.82, 17.9], [-5.64, 4.26, 18.7], [-3.74, 1.42, 7.1], [-1.87, 0.0, 8.18], [-1.87, 2.84, 8.18], [0.0, 4.26, 9.26], [-1.87, 1.42, 10.34], [-3.74, 0.0, 11.41], [-3.74, 2.84, 11.41], [-1.87, 4.26, 12.49], [-3.74, 1.42, 13.57], [-1.87, 0.0, 14.66], [-1.87, 2.84, 14.66], [-0.0, 4.26, 15.69], [-1.87, 1.42, 16.83], [-3.73, 0.0, 17.85], [-3.73, 2.84, 17.85], [-1.85, 4.26, 19.08], [-11.21, 1.42, 7.1], [-9.34, 0.0, 8.18], [-9.34, 2.84, 8.18], [-7.47, 4.26, 9.26], [-9.34, 1.42, 10.34], [-11.21, 0.0, 11.41], [-11.21, 2.84, 11.41], [-9.34, 4.26, 12.49], [-11.21, 1.42, 13.57], [-9.34, 0.0, 14.65], [-9.34, 2.84, 14.65], [-7.47, 4.26, 15.72], [-9.33, 1.42, 16.81], [0.0, 0.0, 17.84], [0.0, 2.84, 17.84], [-9.31, 4.26, 18.7], [-10.25, 4.26, 31.26], [-10.25, 1.42, 30.9], [-8.85, 5.68, 28.96], [-0.44, 5.69, 28.96], [-10.25, 4.26, 26.85], [-10.25, 1.42, 26.82], [-8.86, 5.67, 24.73], [-0.44, 5.68, 24.72], [-10.25, 4.26, 22.59], [-10.26, 1.42, 22.63], [-8.86, 0.11, 20.49], [-0.42, 0.05, 20.49], [-4.65, 4.26, 31.26], [-4.65, 1.42, 30.9], [-3.25, 5.68, 28.96], [-6.05, 5.69, 28.96], [-4.65, 4.26, 26.85], [-4.65, 1.42, 26.82], [-3.25, 5.68, 24.72], [-6.04, 5.67, 24.73], [-4.65, 4.26, 22.59], [-4.64, 1.42, 22.63], [-3.27, 0.05, 20.5], [-6.04, 0.11, 20.5], [-1.85, 1.42, 31.26], [-1.85, 4.27, 30.9], [-0.45, 2.84, 28.96], [-3.25, 2.84, 28.96], [-1.84, 1.42, 26.85], [-1.85, 4.26, 26.82], [-0.44, 2.84, 24.72], [-3.25, 2.84, 24.72], [-1.84, 1.42, 22.62], [-1.84, 4.26, 22.65], [-0.42, 2.79, 20.49], [-3.27, 2.79, 20.49], [-7.45, 1.42, 31.26], [-7.45, 4.27, 30.9], [-6.05, 2.84, 28.96], [-8.85, 2.84, 28.96], [-7.45, 1.42, 26.85], [-7.45, 4.26, 26.82], [-6.04, 2.85, 24.73], [-8.86, 2.85, 24.73], [-7.45, 1.42, 22.71], [-7.45, 4.26, 22.59], [-6.04, 2.73, 20.5], [-8.86, 2.73, 20.49]], "largest_force_eV_per_A": 0.047}, "run_times": ["structure search with the learned potential PET-MAD and D3 (96 atoms): 191 s on 16 vCPUs (AMD EPYC).", "r²SCAN+rVV10 relaxation of a slab in our DFT code, 5 runs (48 to 96 atoms): 83 to 1,982 s each on 16 vCPUs (AMD EPYC, Intel Xeon).", "r²SCAN+rVV10 single point of a slab in our DFT code, 2 runs (96 atoms): 261 to 594 s each on 60 vCPUs (AMD EPYC).", "r²SCAN+rVV10 single point of a slab in our DFT code, 3 runs (48 atoms): 77 to 79 s each on 16 vCPUs (AMD EPYC, Intel Xeon)."]}